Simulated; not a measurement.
{"formula": "Mn6O5F7", "space_group": "P1", "property": "relaxed structure and formation energy", "method": {"name": "r²SCAN+U (U = 1.7 eV on Mn)", "program": "dft", "known_error": "On oxides and halides with a U in our tests, it missed measured formation enthalpies by 0.03 eV per atom and volumes by 1% on average. Its competing phases and elements may have used any of our builds. Put on one zero, their energies agreed within 0.13 meV per atom in nine of ten, but about one magnetic run in fifty ended in another state."}, "notes": ["A learned potential took the relaxation's first steps, and DFT finished it. No distortion of lower symmetry was looked for, except any that an order of spins or orbitals brings, so the crystal may be unstable against one.", "The hull is built from a list of measured and predicted phases of these elements, in the same method. Most of those were relaxed by a learned potential and then loosely by DFT, which in a few left the potential's cell as it was.", "The energies of the metals with a U, and of O₂, F₂ and Cl₂, each have a shift that is fitted to measured formation enthalpies.", "In our tests on fluorides of Cr and Co, the method favoured the metal's higher valence by about 0.2 eV per metal atom, which bears on the energy above the hull.", "A label such as Mn1 counts that element's sites, in the structure's order.", "The formation energy is relative to Mn's fitted energy, O₂'s fitted energy and F₂'s fitted energy.", "Its gap is called direct or indirect in the zone of the magnetic cell, which is twice as large as the crystal's primitive cell and folds its bands.", "In our tests on five chlorides and bromides, the gap in r²SCAN with a U was up to 1.5 eV too narrow. We have tested no fluoride, whose gap may be several eV too narrow.", "r²SCAN+U can choose the wrong magnetic order, or give one to a crystal that really has none."], "caution": "Some of these results are doubtful; see the notes after them.", "values": {"formation_energy_eV_per_atom": -2.435, "energy_above_hull_meV_per_atom": 53, "band_gap_eV": 0.84, "gap_is_direct": false, "least_direct_gap_eV": 1.01, "density_g_per_cm3": 4.38, "volume_Å3_per_atom": 11.44, "magnetic_order": "antiferromagnetic", "kind_of_order_is_decided_in_this_method": true, "net_moment_μB_per_formula_unit": 0.0, "dimensions_of_bonding": 3, "is_polar": true, "nearest_neighbours_Å": {"Mn–O": 1.82, "Mn–F": 1.96}, "neighbours": {"Mn1": "1 O at 1.82 Å and 5 F at 1.96 to 2.02 Å [MnOF₅ octahedron, angles 82 to 99°]", "Mn2": "2 O at 1.86 and 1.93 Å and 4 F at 1.98 to 2.11 Å [MnO₂F₄ octahedron, uneven bonds, angles 77 to 104°]", "Mn3 and Mn6": "3 O at 1.88 to 1.95 Å and 3 F at 1.99 to 2.21 Å [MnO₃F₃ octahedron, uneven bonds, angles 78 to 107°]", "Mn4": "3 O (1 at 1.87, 1 at 1.92 and 1 at 1.94 Å) and 3 F (1 at 1.97, 1 at 2.23 and 1 at 2.24 Å) [MnO₃F₃ octahedron, uneven bonds, angles 79 to 106°]", "Mn5": "3 O (1 at 2.05, 1 at 2.08 and 1 at 2.11 Å) and 3 F (1 at 2.09, 1 at 2.10 and 1 at 2.60 Å) [MnO₃F₃ octahedron, uneven bonds, angles 72 to 106°]", "O1, O3 and O5": "3 Mn at 1.82 to 2.05 Å", "O2 and O4": "3 Mn at 1.86 to 2.11 Å", "F1": "3 Mn (1 at 1.96, 1 at 2.04 and 1 at 2.60 Å, the nearest two 102° apart)", "F2, F3 and F6": "3 Mn at 1.97 to 2.24 Å", "F4 and F5": "3 Mn at 1.97 to 2.10 Å", "F7": "3 Mn (1 at 1.98, 1 at 2.13 and 1 at 2.18 Å)"}, "shortest_distances_of_other_pairs_Å": {"Mn–Mn": 2.86}, "lowest_mixture_of_other_formulas": [{"formula": "MnF2", "space_group": "P4_2/mnm", "share_of_atoms": 0.583, "formation_energy_eV_per_atom": -2.953, "structure_is_from": "the Materials Project"}, {"formula": "MnO2", "space_group": "P4_2/mnm", "share_of_atoms": 0.417, "formation_energy_eV_per_atom": -1.836, "structure_is_from": "the Materials Project"}], "energy_above_that_mixture_meV_per_atom": 53}, "structure": {"cell": {"a": 4.698, "b": 5.669, "c": 7.814, "alpha": 84.42, "beta": 87.02, "gamma": 84.17}, "sites": [["Mn", "1a", 0, 0, 0], ["Mn", "1a", -0.003, 0.3452, 0.6641], ["Mn", "1a", 0.4819, 0.1805, 0.3456], ["Mn", "1a", 0.5199, 0.8401, 0.6408], ["Mn", "1a", 0.5419, 0.5403, 0.0088], ["Mn", "1a", 0.9999, 0.6743, 0.3196], ["O", "1a", 0.2918, 0.1316, 0.5642], ["O", "1a", 0.3013, 0.4669, 0.2355], ["O", "1a", 0.7083, 0.8893, 0.4254], ["O", "1a", 0.7169, 0.5586, 0.7547], ["O", "1a", 0.8382, 0.737, 0.0967], ["F", "1a", 0.1774, 0.2818, 0.8982], ["F", "1a", 0.1922, 0.6332, 0.5436], ["F", "1a", 0.2402, 0.9694, 0.2015], ["F", "1a", 0.2944, 0.8066, 0.8599], ["F", "1a", 0.7204, 0.2168, 0.1278], ["F", "1a", 0.7814, 0.0594, 0.7841], ["F", "1a", 0.7995, 0.3802, 0.4441]], "relaxed_in": "r²SCAN+U (U = 1.7 eV on Mn)", "before_relaxation": {"source": "a calculated one from the Materials Project", "space_group": "P1", "cell": {"a": 4.794, "b": 5.749, "c": 7.908, "alpha": 84.67, "beta": 87.06, "gamma": 84.79}, "sites": [["Mn", "1a", 0, 0, 0], ["Mn", "1a", 0.0019, 0.3469, 0.6642], ["Mn", "1a", 0.4806, 0.1822, 0.343], ["Mn", "1a", 0.5206, 0.8407, 0.6424], ["Mn", "1a", 0.5383, 0.5347, 0.0059], ["Mn", "1a", 0.9939, 0.6722, 0.3177], ["O", "1a", 0.3038, 0.1387, 0.5669], ["O", "1a", 0.3084, 0.4744, 0.2327], ["O", "1a", 0.7004, 0.8873, 0.4225], ["O", "1a", 0.7092, 0.5543, 0.7564], ["O", "1a", 0.8351, 0.7287, 0.0922], ["F", "1a", 0.1807, 0.2898, 0.9048], ["F", "1a", 0.183, 0.638, 0.5461], ["F", "1a", 0.2136, 0.9788, 0.2119], ["F", "1a", 0.3127, 0.8164, 0.8691], ["F", "1a", 0.6971, 0.2078, 0.1156], ["F", "1a", 0.8046, 0.0558, 0.7758], ["F", "1a", 0.8069, 0.3749, 0.4367]]}}, "notes_on_the_results": {"notes": ["Through its 1 O and 5 F, Mn1 shares edges with 2 Mn, and corners with 8 Mn (Mn–F/O–Mn 114 to 141°). Through its 2 O and 4 F, Mn2 shares edges with 2 Mn, and corners with 8 Mn (Mn–O/F–Mn 123 to 136°). Through their 3 O and 3 F, Mn3 to Mn6 each share edges with 2 Mn, and corners with 8 Mn (Mn–O/F–Mn 114 to 141°).", "Another structure of this formula, one from the Materials Project in space group C2, lies 16 meV per atom below the crystal. That structure has a formation energy of −2.450 eV per atom and 11.3 Å³ per atom, and is listed with 18 atoms in its primitive cell. On its own mesh of k-points, that structure's gap is zero in r²SCAN+U (a full calculation may find another magnetic order, and a gap that differs by about 1 eV).", "Occupations of the d shells' natural orbitals, out of 1 for each spin, with U = 1.7 eV on Mn: Mn1, majority 1.00 × 2, 0.99 × 2, 0.51 and minority 0.19, 0.11, 0.08, 0.06, 0.04; Mn2, majority 1.00, 0.99 × 3, 0.48 and minority 0.22, 0.10, 0.09, 0.07, 0.03; Mn3, majority 1.00, 0.99 × 2, 0.98, 0.48 and minority 0.23, 0.11, 0.08, 0.07, 0.06; Mn4, majority 1.00 × 2, 0.99, 0.98, 0.48 and minority 0.23, 0.10, 0.08 × 2, 0.07. Other sites are left out.", "The electrons with a U may settle in several states, and this is the lowest that a search found in this cell."]}, "run_times": {"relaxation_and_ground_state": ["The learned potential PET-OMat, first guess at the structure, which DFT may not use (18 atoms): 10 s on 4 vCPUs (Intel Xeon).", "r²SCAN+U single point, 60 runs (spin-polarised): from 12 s (36 atoms, 12 k-points, light settings) to 88 s (36 atoms, 96 k-points) on 16 vCPUs (Intel Xeon), summing to 34 min.", "r²SCAN+U search for the lowest filling of the orbitals, 2 runs (spin-polarised, light settings): 51 s (18 atoms, 12 k-points) and 51 s (36 atoms, 9 k-points) on 4 vCPUs (Intel Xeon).", "r²SCAN+U relaxation, 6 runs (spin-polarised): from 47 s (18 atoms, 90 k-points, 7 steps) to 2.8 min (36 atoms, 48 k-points, 8 steps) on 16 vCPUs (Intel Xeon), summing to 12 min.", "r²SCAN+U single point with band energies, 2 runs (36 atoms, 96 k-points, spin-polarised): 2.3 min (bands at 59 k-points) and 2.9 min (bands at 199 k-points) on 16 vCPUs (Intel Xeon).", "Together these used 14 vCPU-hours."]}}